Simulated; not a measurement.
{"formula": "Tm2NiSn6", "space_group": "Cmmm", "property": "surface energy and work function", "of": {"face": "(0 0 1)", "termination": "half a plane of Tm2Sn2, with NiSn4 at 2.18 Å beneath it as cut"}, "method": {"name": "r²SCAN on a slab", "program": "our DFT code", "known_error": "In our r²SCAN tests, work functions were 0.2 eV too low on average and up to 0.7 (37 faces of 16 crystals), and five elements' mean surface energies within 21% of measurement; compounds' are untested."}, "notes": ["The slab has no spin, so any moment that Ni would take up at the face is left out.", "The surface stress is rough: in our test on one face of a metal, it went from 0.8 to 1.9 N/m with the mesh and the thickness.", "The cut leaves half of one plane on each side, and a face that ends in a whole plane can have very different values.", "The cut breaks 16.4 Tm–Sn (3.14 to 3.44 Å), 10.3 Sn–Sn (3.07 to 3.12 Å) and 4.1 Ni–Sn (2.68 Å) bonds per nm², for the two new faces together.", "The slab is bare and stoichiometric. A learned potential (PET-OMat) chose its cut and starting positions, from which r²SCAN relaxed it. A reconstruction may have been missed, and no other thickness was tried.", "The values leave out spin–orbit coupling.", "The remaining notes are on the crystal's structure and ground state.", "Tm is calculated as trivalent, with its 4f electrons held in the core, so their moment and levels are left out. Its PAW file is pslibrary's, regenerated with an added f projector that was set by agreement with VASP.", "The ground state's values with spin–orbit coupling are our DFT code's without it, plus the changes that VASP finds in r²SCAN, since our DFT code can't add it with our PAW files that hold 4f electrons in the core."], "structure": {"cell": {"a": 4.307, "b": 22.588, "c": 4.363}, "sites": [["Tm", "4i", 0, 0.1765, 0], ["Ni", "2c", 0.5, 0, 0.5], ["Sn", "4i", 0, 0.4309, 0], ["Sn", "4j", 0, 0.0699, 0.5], ["Sn", "4j", 0, 0.2942, 0.5]], "relaxed_in": "r²SCAN", "starting_structure": "a calculated one from the Materials Project", "slab": {"atoms": 27, "thickness_A": 13.1, "surface_cell": {"a": 4.31, "b": 11.5, "gamma": 100.8}}}, "values": {"surface_energy_J_per_m2": 1.1, "work_function_eV": 3.47, "tensile_surface_stress_averaged_over_directions_N_per_m": 0.7, "outer_atoms_move_out_from_slab_middle_A": {"Tm": -0.33, "Sn": -0.1}}, "ground_state": {"method": "r²SCAN", "program": "our DFT code", "energy_above_hull_meV_per_atom": 0, "magnetic_order_without_4f_moments": "none"}, "notes_on_the_results": {"notes": ["Another cut of this face gives 1.07 J/m², as the mean of its two sides."]}, "run_times": {"this_property": ["The learned potential PET-OMat, first guess at the structure, which DFT may not use (9 atoms): 15 s on 4 vCPUs (Intel Xeon).", "The learned potential PET-OMat, screening and relaxations of candidate slabs, 4 runs (at most 112 atoms): from 26 s (1 face) to 3.5 min (14 faces) on 16 vCPUs, summing to 5.4 min.", "Our DFT code, r²SCAN relaxation in a fixed cell, 5 runs (cell with vacuum): from 22 s (9 atoms, 81 k-points, 4 steps) to 2.7 min (27 atoms, 36 k-points, 6 steps) on 16 vCPUs (Intel Xeon), summing to 6.8 min.", "Our DFT code, r²SCAN single point (9 atoms, 169 k-points, cell with vacuum): 77 s on 4 vCPUs (Intel Xeon).", "Our DFT code, r²SCAN single point, 7 runs: from 34 s (9 atoms, 1,014 k-points) to 2.3 min (27 atoms, 65 k-points, cell with vacuum) on 16 vCPUs (Intel Xeon), summing to 9.0 min.", "Together these used 5.8 vCPU-hours.", "These runs were for 5 cuts of its faces together."]}}